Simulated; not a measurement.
{"formula": "AgVF5", "space_group": "C2/c", "property": "band gap", "method": {"name": "HSE06, without phonons or spin–orbit coupling", "program": "dft", "known_error": "In our tests on 44 magnetic insulators of 3d metals, HSE06 missed the measured gap, mostly an edge of absorption, by 0.7 eV on average, and was usually too wide."}, "notes": ["HSE06's band edges were sought on its k-mesh, at points where the ground state's bands lie at or near their edges, and where its own levels pointed to a narrower gap. So a place that symmetry doesn't fix is usually taken from those bands, and is only rough.", "Excitations within a partly filled d shell can absorb light far below this gap.", "Coordinates of k are in the reciprocal axes of the conventional cell.", "The remaining notes are on the crystal's structure and ground state.", "r²SCAN+U can choose the wrong magnetic order, or give one to a crystal that really has none.", "A U can give moments to a compound with one d electron that really has none, as it does the metal SrVO₃, and VO₂, whose ions really pair."], "caution": "The crystal's structure or ground state is in some doubt; see the notes after the results.", "values": {"band_gap_eV": 2.53, "gap_type": "indirect, but nearly direct", "valence_top_at": "near k = (0.44, 0.05, 0)", "conduction_bottom_at": "zone-boundary point k = (0.5, 0.5, 0)", "least_direct_gap_eV": 2.54, "least_direct_gap_at": "near k = (0.44, 0.05, 0)", "sizes_of_the_largest_moments_within_atomic_spheres_μB": {"V": 0.77}}, "structure": {"cell": {"a": 8.879, "b": 6.523, "c": 7.658, "beta": 112.26}, "sites": [["Ag", "4e", 0, 0.5201, 0.25], ["V", "4a", 0, 0, 0], ["F", "4e", 0, 0.9609, 0.25], ["F", "8f", 0.0529, 0.2764, 0.5018], ["F", "8f", 0.2089, 0.0678, 0.0999]], "relaxed_in": "r²SCAN+U (U = 1 eV on V)", "starting_structure": "a calculated one from the Open Quantum Materials Database"}, "ground_state": {"method": "r²SCAN+U", "program": "dft", "energy_above_hull_meV_per_atom": 0, "band_gap_eV": 0.96, "magnetic_order": "antiferromagnetic", "kind_of_order_is_decided_in_this_method": false}, "notes_on_the_results": {"notes": ["The remaining notes are on the crystal's structure and ground state.", "The magnetic order is undecided, since the lowest states are too close to rank with confidence.", "The gap depends on the order: in r²SCAN+U and on the same k-points, another state, with a net moment of 1.0 μB per formula unit, has a gap that is 0.19 eV narrower."]}, "run_times": {"this_property": ["HSE06 single point with band energies (14 atoms, 45 k-points, bands at 7 k-points, spin-polarised): 55 s on 16 vCPUs (AMD EPYC)."]}}